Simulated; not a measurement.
{"formula": "HfPd3", "space_group": "P6_3/mmc", "property": "an error bar on a formation energy", "method": {"name": "BEEF-vdW's ensemble, starting from the crystal as relaxed in r²SCAN", "program": "VASP 6.6.1", "settings": {"compare": "elements"}, "run_in": "BEEF-vdW", "as_run": ["Energies in BEEF-vdW, by VASP. Each spread is one standard deviation over its ensemble of functionals, with the structures and densities held.", "The crystal was relaxed again in BEEF-vdW, without spin, as its ground state had no moments, and its volume grew by 4.1%."], "by_quantity": ["formation energy: BEEF-vdW, with its ensemble's spread"], "in_general": "The crystal, its elements and competing phases are relaxed in BEEF-vdW, which has an ensemble of variants (Wellendorff et al., 2012). All variants are GGAs with the same dispersion, so their spread misses shared errors. Of our 124 nonmagnetic compounds, 65% had a measured enthalpy within one spread. BEEF-vdW's formation enthalpies averaged 0.18 eV per atom too shallow for insulators, 0.12 for carbides, nitrides and borides, and about right for intermetallics. VASP gives the energies, their parts, forces and stresses, and ASE makes the ensemble's members from the parts. Our own scripts step the structures to their minima, take differences between phases, and work out the members' spread and shares."}, "notes": ["Energies in BEEF-vdW, by VASP. Each spread is one standard deviation over its ensemble of functionals, with the structures and densities held.", "It wasn't set against any competing phase."], "structure": {"cell": {"a": 5.62, "c": 9.228}, "sites": [["Hf", "2a", 0, 0, 0], ["Hf", "2c", "1/3", "2/3", 0.25], ["Pd", "6g", 0.5, 0, 0], ["Pd", "6h", 0.8309, 0.6618, 0.25]], "relaxed_in": "r²SCAN", "starting_structure": "a measured one from the Crystallography Open Database"}, "values": {"formation_energy_in_BEEF-vdW_in_eV_per_atom": -0.827, "spread_of_the_formation_energy_over_BEEF-vdW's_ensemble_in_eV_per_atom": 0.093}, "notes_on_the_results": {"notes": ["The crystal was relaxed again in BEEF-vdW, without spin, as its ground state had no moments, and its volume grew by 4.1%.", "Formation energy: −0.827 eV per atom, with a spread of 0.093, from hcp Hf (space group P6_3/mmc) and fcc Pd (space group Fm-3m, ferromagnetic in BEEF-vdW, unlike the real metal)."], "on_the_method": {"uncertainty_of_the_calculation": {"formation energy": "0.09 eV per atom"}}}, "run_times": {"this_calculation": ["VASP, BEEF-vdW single point, 2 runs (16 atoms): 70 s (32 k-points, light settings) and 2.8 min (245 k-points) on 32 vCPUs (AMD EPYC).", "The learned potential PET-OMat, finite-difference Hessian to precondition DFT's relaxation (16 atoms): 13 s on 4 vCPUs (AMD EPYC).", "VASP, BEEF-vdW relaxation (16 atoms, 108 k-points, 4 steps): 5.1 min on 32 vCPUs (Intel Xeon).", "VASP, BEEF-vdW single point with its error ensemble (16 atoms, 245 k-points): 11 min on 32 vCPUs (AMD EPYC).", "VASP, BEEF-vdW single point with its error ensemble, 2 runs: 48 s (1 atom, 19×19×19 k-mesh, spin-polarised) and 77 s (2 atoms, 3,179 k-points) on 16 vCPUs (AMD EPYC).", "Together these used 11 vCPU-hours."]}}